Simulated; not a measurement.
{"material": "Ag₃In on SiGe(001)", "family": "metallic compounds on silicon and germanium", "design": {"semiconductor": "SiGe", "face": "(001)", "contact": "Ag3In"}, "name": "Ag₃In on SiGe(001)", "semiconductor": "SiGe", "semiconductor_face": "(001)", "contact": "Ag3In", "contact_structure": "relaxed from COD 1510013", "contact_space_group": "Pm-3m", "spin": "none, so any magnetic order is left out", "terminating_element": null, "segregated_element": null, "method": "Periodic cells of alternating semiconductor and contact, each with two interfaces and its own orientation of the contact, which takes the strain. The learned potential PET-MAD chose each cell's endings and arrangement. Our DFT code then relaxed all but the semiconductor's middle in r²SCAN (PAW, 480 eV). A barrier joins r²SCAN's Fermi level to the bulk's HSE06 band edges through the electrostatic potential in that middle, with spin–orbit coupling in the valence edge. It and the interface energy are means of the cell's two interfaces. The interface energy is against the bulk semiconductor and the strained contact, whose strain energy is the learned potential's, at the chemical potentials given, which are in the middle of any range that is left free, and against the pure element for any added atoms. That with no reservoir has each cell at the potentials that favour it least, of those that the two crystals allow. A relaxation has settled once its forces are under 0.12 eV/Å and the next step promises under 0.03 eV, or once they are under 0.35 eV/Å and two steps have gained under 0.03 eV.", "check_against_measurements": {"summary": "This method failed its comparison with measurements on such contacts. Against published barriers of 12 compound contacts on Si and Ge, half of them sputtered nitrides and most with one reading, it was 0.30 eV off (root mean square). The difference between two contacts was 0.36 eV off, which is worse than the 0.26 eV of predicting none, and had the right sign in only 7 of 18 pairs that differ by 0.2 eV or more. Three of the nitrides, including the worst miss, had an amorphous layer at the interface, which the calculation lacks, but it fails without them too. SiGe and interface energies are unchecked. So these values are this method's, and aren't known to be a real contact's.", "properties": {}}, "notes": ["every interface is clean and at 0 K; the search lets the outer 3 to 4 Å of each crystal mix, which for a reactive metal can take up most or all of the contact, as that may be only 11 Å thick", "the search is short and can miss the lowest arrangement, and the barriers have no image lowering or band bending", "the k-mesh is shifted to leave out the zone's centre, so states at a band's very edge aren't sampled; a negative barrier means that the Fermi level lies in the band, and its size is rough", "VASP supplied the band edges' small steps from the k-mesh to the true extrema, and the spin–orbit shift", "SiGe is an ordered crystal, which stands for the alloy with equal parts"], "electron_barrier_eV": 0.8, "hole_barrier_eV": 0.23, "hse06_band_gap_eV": 1.03, "interface_energy_J_per_m2": 0.74, "interface_energy_with_no_reservoir_J_per_m2": 0.78, "values_are": "means over the cells", "cells_without_a_result": 0, "barrier_standard_error_eV": 0.07, "barrier_standard_error_is": "from the 0.14 eV by which such a contact's cells usually scatter", "chemical_potentials_against_the_elements_eV": {"Si": 0.01, "Ge": 0.01, "Ag": -0.02, "In": -0.1}, "cells": [{"contact_face": "(100)", "contact_strains_percent": [4.7, 4.7], "area_angstrom2": 76.9, "formula": "Ag40Ge45In16Si40", "electron_barrier_eV": 0.88, "hole_barrier_eV": 0.15, "interface_energy_J_per_m2": 0.77, "k_mesh": [4, 4, 1], "largest_force_eV_per_angstrom": 0.027, "relaxation_settled": true, "thickest_mixed_layer_angstrom": 0.0, "contact_atoms": 56, "contact_atoms_over_3.6_angstrom_from_the_semiconductors": 40, "structure_from_the_learned_potential": {"lattice_angstrom": [[3.921, 7.841, 0.0], [-7.841, 3.921, 0.0], [-0.156, 4.476, 38.319]], "species": ["Ag", "Ag", "Ag", "Ag", "Ag", "Ag", "Ag", "Ag", "Ag", "Ag", "Ag", "In", "In", "In", "Ag", "In", "Ge", "Ge", "Ge", "Ge", "Ge", "Si", "Si", "Si", "Si", "Si", "Ge", "Ge", "Ge", "Ge", "Ge", "Si", "Si", "Si", "Si", "Si", "Ge", "Ge", "Ge", "Ge", "Ge", "Si", "Si", "Si", "Si", "Si", "Ge", "Ge", "Ge", "Ge", "Ge", "Si", "Si", "Si", "Si", "Si", "Ge", "Ge", "Ge", "Ge", "Ge", "Si", "Si", "Si", "Si", "Si", "Ge", "Ge", "Ge", "Ge", "Ge", "Si", "Si", "Si", "Si", "Si", "Ge", "Ge", "Ge", "Ge", "Ge", "Si", "Si", "Si", "Si", "Si", "Ge", "Ge", "Ge", "Ge", "Ge", "Si", "Si", "Si", "Si", "Si", "Ge", "Ge", "Ge", "Ge", "Ge", "In", "In", "In", "Ag", "Ag", "In", "Ag", "Ag", "Ag", "Ag", "Ag", "Ag", "Ag", "Ag", "Ag", "Ag", "Ag", "In", "Ag", "In", "Ag", "In", "Ag", "In", "Ag", "Ag", "Ag", "Ag", "Ag", "Ag", "Ag", "Ag", "Ag", "In", "Ag", "In", "Ag", "In", "Ag", "In"], "cartesian_positions_angstrom": [[-4.133, 8.428, -14.65], [-0.183, 6.508, -14.676], [-3.113, 5.456, -14.623], [0.802, 3.513, -14.591], [-1.195, 9.498, -14.545], [2.656, 7.489, -14.536], [-6.077, 4.427, -14.49], [-2.206, 2.584, -14.464], [-5.08, 6.478, -12.769], [-1.141, 4.611, -12.748], [-3.256, 10.345, -12.639], [-0.2, 1.508, -12.644], [1.765, 5.491, -12.605], [-2.131, 7.493, -12.636], [0.708, 8.299, -12.607], [-4.091, 3.789, -12.393], [0.027, 9.716, -10.532], [-3.926, 6.596, -10.391], [0.0, 5.131, -10.347], [-3.913, 9.201, -10.353], [-0.023, 2.563, -10.234], [-1.911, 9.742, -9.1], [-1.969, 5.893, -9.089], [-5.858, 6.001, -9.006], [1.958, 5.761, -9.011], [-2.024, 2.033, -9.036], [-5.889, 3.92, -7.739], [1.971, 7.834, -7.72], [-1.873, 7.832, -7.636], [-2.055, 3.959, -7.614], [-5.87, 7.842, -7.491], [0.055, 7.835, -6.245], [-3.988, 3.928, -6.241], [-3.855, 7.839, -6.226], [0.004, -0.004, -6.293], [-0.056, 3.929, -6.229], [-3.921, 1.96, -4.852], [-3.921, 5.881, -4.852], [-3.921, 9.802, -4.852], [0.0, 1.96, -4.852], [0.0, 5.881, -4.852], [1.96, 5.881, -3.465], [-1.96, 1.96, -3.465], [-1.96, 5.881, -3.465], [-1.96, 9.802, -3.465], [-5.881, 5.881, -3.465], [1.96, 7.841, -2.079], [-1.96, 3.921, -2.079], [-1.96, 7.841, -2.079], [-5.881, 3.921, -2.079], [1.96, 3.921, -2.079], [-3.921, 7.841, -0.693], [0.0, 0.0, -0.693], [0.0, 3.921, -0.693], [0.0, 7.841, -0.693], [-3.921, 3.921, -0.693], [-3.921, 9.802, 0.693], [0.0, 1.96, 0.693], [0.0, 5.881, 0.693], [-3.921, 1.96, 0.693], [-3.921, 5.881, 0.693], [-1.96, 5.881, 2.079], [-1.96, 9.802, 2.079], [-5.881, 5.881, 2.079], [1.96, 5.881, 2.079], [-1.96, 1.96, 2.079], [-1.96, 7.841, 3.465], [-5.881, 3.921, 3.465], [1.96, 3.921, 3.465], [1.96, 7.841, 3.465], [-1.96, 3.921, 3.465], [0.0, 3.921, 4.852], [0.0, 7.841, 4.852], [-3.921, 3.921, 4.852], [-3.921, 7.841, 4.852], [0.0, 0.0, 4.852], [-0.017, 5.891, 6.261], [-3.924, 1.959, 6.247], [-3.905, 5.867, 6.254], [-3.915, 9.8, 6.23], [-0.001, 1.962, 6.23], [1.97, 5.934, 7.61], [-5.884, 5.811, 7.609], [-1.954, 2.028, 7.626], [-1.971, 9.741, 7.638], [-1.968, 5.873, 7.704], [-5.88, 7.826, 8.873], [1.994, 7.933, 8.995], [-5.894, 3.832, 9.025], [-1.975, 7.829, 9.121], [-1.967, 3.918, 9.135], [0.117, 3.889, 10.385], [-4.049, 7.835, 10.405], [0.07, 7.897, 10.424], [-7.84, 3.924, 10.469], [-3.988, 3.864, 10.495], [0.599, 5.892, 11.612], [-4.676, 9.797, 11.725], [-4.539, 5.866, 11.747], [0.681, 1.962, 11.774], [-0.081, 9.765, 11.924], [-2.018, 2.09, 13.719], [-4.303, 8.014, 13.987], [-6.207, 4.056, 14.011], [-1.495, 9.052, 13.983], [-3.373, 5.193, 14.025], [-0.446, 6.049, 14.028], [2.681, 6.991, 14.123], [0.634, 3.11, 14.166], [0.644, 8.065, 15.827], [-1.451, 4.075, 15.865], [-4.21, 3.108, 15.925], [-2.301, 7.114, 15.924], [1.575, 5.066, 15.976], [-0.407, 1.122, 15.997], [-5.278, 6.059, 16.039], [-3.273, 9.95, 16.061], [0.54, 3.121, 17.882], [-6.23, 4.09, 17.914], [-3.283, 5.112, 17.888], [-2.34, 2.129, 17.918], [2.549, 7.014, 17.919], [-4.276, 8.012, 17.942], [-1.273, 8.997, 17.916], [-0.372, 6.073, 17.863], [-0.368, 1.138, 19.852], [-5.298, 6.064, 19.832], [-4.274, 3.149, 19.863], [-1.367, 4.122, 19.839], [1.562, 5.053, 19.834], [-3.281, 9.97, 19.854], [-2.3, 7.047, 19.854], [0.633, 7.987, 19.875], [0.575, 3.143, 21.811], [-6.244, 4.116, 21.785], [-3.313, 5.146, 21.802], [-2.312, 2.147, 21.763], [2.575, 6.963, 21.804], [-4.291, 8.002, 21.78], [-1.316, 8.969, 21.791], [-0.369, 6.04, 21.834]]}, "structure_relaxed_in_r2scan": {"lattice_angstrom": [[3.921, 7.841, 0.0], [-7.841, 3.921, 0.0], [-0.167, 4.483, 38.269]], "species": ["Ag", "Ag", "Ag", "Ag", "Ag", "Ag", "Ag", "Ag", "Ag", "Ag", "Ag", "In", "In", "In", "Ag", "In", "Ge", "Ge", "Ge", "Ge", "Ge", "Si", "Si", "Si", "Si", "Si", "Ge", "Ge", "Ge", "Ge", "Ge", "Si", "Si", "Si", "Si", "Si", "Ge", "Ge", "Ge", "Ge", "Ge", "Si", "Si", "Si", "Si", "Si", "Ge", "Ge", "Ge", "Ge", "Ge", "Si", "Si", "Si", "Si", "Si", "Ge", "Ge", "Ge", "Ge", "Ge", "Si", "Si", "Si", "Si", "Si", "Ge", "Ge", "Ge", "Ge", "Ge", "Si", "Si", "Si", "Si", "Si", "Ge", "Ge", "Ge", "Ge", "Ge", "Si", "Si", "Si", "Si", "Si", "Ge", "Ge", "Ge", "Ge", "Ge", "Si", "Si", "Si", "Si", "Si", "Ge", "Ge", "Ge", "Ge", "Ge", "In", "In", "In", "Ag", "Ag", "In", "Ag", "Ag", "Ag", "Ag", "Ag", "Ag", "Ag", "Ag", "Ag", "Ag", "Ag", "In", "Ag", "In", "Ag", "In", "Ag", "In", "Ag", "Ag", "Ag", "Ag", "Ag", "Ag", "Ag", "Ag", "Ag", "In", "Ag", "In", "Ag", "In", "Ag", "In"], "cartesian_positions_angstrom": [[-4.117, 8.425, -14.668], [-0.178, 6.52, -14.664], [-3.093, 5.466, -14.614], [0.803, 3.496, -14.587], [-1.188, 9.494, -14.526], [2.641, 7.49, -14.523], [-6.063, 4.415, -14.457], [-2.197, 2.593, -14.444], [-5.076, 6.511, -12.772], [-1.155, 4.61, -12.729], [-3.266, 10.346, -12.645], [-0.191, 1.482, -12.597], [1.771, 5.468, -12.585], [-2.122, 7.524, -12.592], [0.719, 8.295, -12.59], [-4.109, 3.84, -12.322], [0.034, 9.706, -10.516], [-3.953, 6.564, -10.369], [-0.014, 5.133, -10.324], [-3.905, 9.186, -10.341], [-0.013, 2.575, -10.194], [-1.914, 9.749, -9.081], [-1.986, 5.881, -9.078], [-5.862, 5.985, -8.965], [1.959, 5.759, -9.011], [-2.014, 2.017, -9.016], [-5.889, 3.912, -7.71], [1.97, 7.824, -7.71], [-1.881, 7.822, -7.638], [-2.05, 3.952, -7.608], [-5.876, 7.846, -7.486], [0.05, 7.834, -6.245], [-3.981, 3.925, -6.232], [-3.86, 7.839, -6.225], [-0.001, -0.006, -6.284], [-0.057, 3.931, -6.222], [-3.921, 1.96, -4.852], [-3.921, 5.881, -4.852], [-3.921, 9.802, -4.852], [0.0, 1.96, -4.852], [0.0, 5.881, -4.852], [1.96, 5.881, -3.465], [-1.96, 1.96, -3.465], [-1.96, 5.881, -3.465], [-1.96, 9.802, -3.465], [-5.881, 5.881, -3.465], [1.96, 7.841, -2.079], [-1.96, 3.921, -2.079], [-1.96, 7.841, -2.079], [-5.881, 3.921, -2.079], [1.96, 3.921, -2.079], [-3.921, 7.841, -0.693], [0.0, 0.0, -0.693], [0.0, 3.921, -0.693], [0.0, 7.841, -0.693], [-3.921, 3.921, -0.693], [-3.921, 9.802, 0.693], [0.0, 1.96, 0.693], [0.0, 5.881, 0.693], [-3.921, 1.96, 0.693], [-3.921, 5.881, 0.693], [-1.96, 5.881, 2.079], [-1.96, 9.802, 2.079], [-5.881, 5.881, 2.079], [1.96, 5.881, 2.079], [-1.96, 1.96, 2.079], [-1.96, 7.841, 3.465], [-5.881, 3.921, 3.465], [1.96, 3.921, 3.465], [1.96, 7.841, 3.465], [-1.96, 3.921, 3.465], [0.0, 3.921, 4.852], [0.0, 7.841, 4.852], [-3.921, 3.921, 4.852], [-3.921, 7.841, 4.852], [0.0, 0.0, 4.852], [-0.015, 5.891, 6.259], [-3.922, 1.958, 6.245], [-3.903, 5.867, 6.251], [-3.912, 9.8, 6.227], [0.002, 1.961, 6.228], [1.976, 5.934, 7.603], [-5.88, 5.814, 7.606], [-1.952, 2.017, 7.619], [-1.969, 9.744, 7.633], [-1.967, 5.874, 7.695], [-5.872, 7.83, 8.87], [1.997, 7.923, 8.991], [-5.898, 3.835, 9.022], [-1.975, 7.829, 9.107], [-1.967, 3.917, 9.113], [0.113, 3.892, 10.36], [-4.04, 7.835, 10.401], [0.065, 7.89, 10.405], [-7.837, 3.939, 10.462], [-3.977, 3.862, 10.474], [0.622, 5.889, 11.587], [-4.657, 9.807, 11.712], [-4.535, 5.857, 11.731], [0.69, 1.979, 11.757], [-0.086, 9.756, 11.911], [-2.003, 2.111, 13.687], [-4.317, 8.017, 13.983], [-6.206, 4.067, 13.995], [-1.498, 9.063, 13.983], [-3.376, 5.211, 14.04], [-0.452, 6.048, 14.0], [2.656, 7.01, 14.117], [0.646, 3.092, 14.176], [0.65, 8.055, 15.84], [-1.461, 4.071, 15.839], [-4.224, 3.122, 15.926], [-2.291, 7.135, 15.918], [1.56, 5.057, 15.987], [-0.415, 1.107, 16.008], [-5.29, 6.052, 16.07], [-3.268, 9.959, 16.067], [0.517, 3.124, 17.899], [-6.23, 4.092, 17.914], [-3.277, 5.129, 17.875], [-2.344, 2.133, 17.91], [2.566, 6.992, 17.952], [-4.297, 8.021, 17.919], [-1.253, 9.007, 17.918], [-0.369, 6.071, 17.847], [-0.374, 1.137, 19.841], [-5.297, 6.068, 19.812], [-4.271, 3.167, 19.852], [-1.384, 4.137, 19.836], [1.551, 5.046, 19.84], [-3.26, 9.965, 19.844], [-2.287, 7.068, 19.819], [0.639, 7.974, 19.855], [0.56, 3.147, 21.774], [-6.241, 4.129, 21.759], [-3.315, 5.185, 21.766], [-2.322, 2.138, 21.75], [2.579, 6.957, 21.76], [-4.292, 8.002, 21.757], [-1.296, 8.985, 21.749], [-0.381, 6.047, 21.822]]}}, {"contact_face": "(110)", "contact_strains_percent": [-0.7, -6.3], "area_angstrom2": 92.2, "formula": "Ag50Ge54In21Si48", "electron_barrier_eV": 0.66, "hole_barrier_eV": 0.37, "interface_energy_J_per_m2": 0.72, "rough_electron_barriers_at_the_semiconductors_upper_and_lower_faces_from_the_field_in_its_middle_eV": [0.59, 0.74], "k_mesh": [4, 2, 1], "largest_force_eV_per_angstrom": 0.065, "relaxation_settled": true, "thickest_mixed_layer_angstrom": 0.0, "contact_atoms": 71, "contact_atoms_over_3.6_angstrom_from_the_semiconductors": 48, "structure_from_the_learned_potential": {"lattice_angstrom": [[7.841, 0.0, 0.0], [0.0, 11.762, 0.0], [1.958, 1.158, 38.758]], "species": ["Ag", "Ag", "In", "In", "In", "In", "Ag", "Ag", "Ag", "Ag", "Ag", "Ag", "Ag", "Ag", "Ag", "Ag", "In", "In", "Ag", "Ag", "Ag", "Ag", "In", "In", "In", "Ge", "Ge", "Ge", "Ge", "Ge", "Ge", "Si", "Si", "Si", "Si", "Si", "Si", "Ge", "Ge", "Ge", "Ge", "Ge", "Ge", "Si", "Si", "Si", "Si", "Si", "Si", "Ge", "Ge", "Ge", "Ge", "Ge", "Ge", "Si", "Si", "Si", "Si", "Si", "Si", "Ge", "Ge", "Ge", "Ge", "Ge", "Ge", "Si", "Si", "Si", "Si", "Si", "Si", "Ge", "Ge", "Ge", "Ge", "Ge", "Ge", "Si", "Si", "Si", "Si", "Si", "Si", "Ge", "Ge", "Ge", "Ge", "Ge", "Ge", "Si", "Si", "Si", "Si", "Si", "Si", "Ge", "Ge", "Ge", "Ge", "Ge", "Ge", "Si", "Si", "Si", "Si", "Si", "Si", "Ge", "Ge", "Ge", "Ge", "Ge", "Ge", "Si", "Si", "Si", "Si", "Si", "Si", "Ge", "Ge", "Ge", "Ge", "Ge", "Ge", "In", "Ag", "Ag", "In", "In", "In", "Ag", "Ag", "Ag", "Ag", "Ag", "Ag", "Ag", "Ag", "In", "In", "Ag", "Ag", "Ag", "Ag", "In", "In", "Ag", "Ag", "Ag", "Ag", "Ag", "Ag", "Ag", "Ag", "Ag", "In", "Ag", "In", "Ag", "In", "Ag", "In", "Ag", "Ag", "Ag", "Ag", "Ag", "Ag", "Ag", "Ag"], "cartesian_positions_angstrom": [[3.884, 5.712, -15.949], [0.026, 5.712, -15.949], [0.024, 2.723, -15.854], [3.875, 8.691, -15.861], [3.887, 2.722, -15.853], [0.039, 8.691, -15.861], [0.029, 11.588, -15.834], [3.883, 11.589, -15.833], [5.875, 7.221, -14.454], [5.874, 4.265, -14.444], [1.955, 7.155, -14.332], [1.953, 4.255, -14.295], [5.876, 1.184, -14.249], [5.875, 10.179, -14.218], [1.955, 10.2, -14.157], [1.953, 1.244, -14.131], [4.038, 5.72, -12.853], [7.706, 5.721, -12.853], [4.077, 2.817, -12.83], [7.665, 2.82, -12.827], [3.932, 8.616, -12.822], [7.818, 8.617, -12.823], [3.926, 11.484, -12.378], [7.82, 11.485, -12.38], [1.951, 3.889, -11.273], [0.014, 1.729, -10.484], [3.905, 1.731, -10.485], [3.946, 6.712, -10.379], [7.814, 6.714, -10.379], [3.928, 9.35, -10.316], [7.832, 9.353, -10.317], [1.959, 5.97, -9.169], [5.88, 1.967, -9.14], [5.88, 6.078, -9.069], [1.96, 1.838, -9.062], [1.96, 9.705, -8.989], [5.88, 9.765, -8.979], [5.882, 3.98, -7.769], [1.962, 3.918, -7.739], [5.88, 0.037, -7.671], [1.96, 11.692, -7.615], [1.96, 7.8, -7.549], [5.881, 7.876, -7.51], [3.932, -0.007, -6.248], [3.925, 3.933, -6.304], [3.911, 7.838, -6.191], [-0.013, -0.006, -6.248], [-0.004, 3.933, -6.305], [0.009, 7.838, -6.191], [3.921, 1.96, -4.852], [3.921, 5.881, -4.852], [3.921, 9.802, -4.852], [0.0, 1.96, -4.852], [0.0, 5.881, -4.852], [0.0, 9.802, -4.852], [5.881, 9.802, -3.465], [5.881, 1.96, -3.465], [5.881, 5.881, -3.465], [1.96, 9.802, -3.465], [1.96, 1.96, -3.465], [1.96, 5.881, -3.465], [5.881, 0.0, -2.079], [5.881, 3.921, -2.079], [5.881, 7.841, -2.079], [1.96, 0.0, -2.079], [1.96, 3.921, -2.079], [1.96, 7.841, -2.079], [0.0, 7.841, -0.693], [0.0, 0.0, -0.693], [0.0, 3.921, -0.693], [3.921, 7.841, -0.693], [3.921, 0.0, -0.693], [3.921, 3.921, -0.693], [0.0, 9.802, 0.693], [0.0, 1.96, 0.693], [0.0, 5.881, 0.693], [3.921, 9.802, 0.693], [3.921, 1.96, 0.693], [3.921, 5.881, 0.693], [1.96, 5.881, 2.079], [1.96, 9.802, 2.079], [1.96, 1.96, 2.079], [5.881, 5.881, 2.079], [5.881, 9.802, 2.079], [5.881, 1.96, 2.079], [1.96, 7.841, 3.465], [1.96, 0.0, 3.465], [1.96, 3.921, 3.465], [5.881, 7.841, 3.465], [5.881, 0.0, 3.465], [5.881, 3.921, 3.465], [3.921, 3.921, 4.852], [3.921, 7.841, 4.852], [3.921, 0.0, 4.852], [7.841, 3.921, 4.852], [7.841, 7.841, 4.852], [7.841, 0.0, 4.852], [3.921, 5.871, 6.252], [3.92, 9.8, 6.228], [3.92, 1.968, 6.252], [7.842, 5.871, 6.253], [7.841, 9.8, 6.228], [7.841, 1.968, 6.253], [1.96, 9.797, 7.61], [5.88, 9.797, 7.609], [5.88, 5.863, 7.653], [1.961, 5.863, 7.653], [1.96, 1.971, 7.653], [5.88, 1.972, 7.653], [5.884, 11.748, 9.0], [1.959, 11.748, 9.001], [5.884, 7.844, 9.002], [1.958, 7.844, 9.003], [1.959, 3.916, 9.093], [5.883, 3.916, 9.093], [3.922, 11.739, 10.388], [3.921, 7.851, 10.39], [0.0, 11.74, 10.396], [7.84, 7.849, 10.399], [3.921, 3.915, 10.525], [0.001, 3.915, 10.53], [3.92, 9.795, 11.8], [7.838, 9.794, 11.809], [3.92, 1.896, 11.828], [-0.0, 1.898, 11.836], [3.919, 5.93, 11.829], [-0.002, 5.927, 11.839], [1.963, 6.78, 13.463], [1.962, 9.797, 13.46], [5.872, 9.796, 13.462], [1.963, 1.064, 13.464], [5.873, 1.072, 13.469], [5.871, 6.766, 13.471], [0.004, 5.361, 15.0], [7.835, 11.278, 15.0], [3.907, 5.364, 15.028], [7.836, 8.323, 15.006], [0.0, 2.472, 15.013], [3.915, 11.279, 15.012], [3.915, 8.321, 15.02], [3.91, 2.473, 15.036], [5.884, 3.921, 16.497], [1.948, 3.919, 16.514], [5.883, 6.851, 16.555], [1.946, 6.853, 16.563], [1.949, 0.982, 16.562], [5.88, 0.984, 16.557], [1.951, 9.801, 16.6], [5.878, 9.801, 16.599], [3.916, 8.324, 18.156], [3.915, 11.283, 18.158], [3.919, 2.462, 18.15], [3.918, 5.374, 18.151], [7.832, 8.325, 18.163], [7.833, 11.282, 18.161], [7.831, 2.461, 18.157], [7.83, 5.375, 18.16], [1.947, 9.812, 19.723], [1.952, 6.851, 19.711], [1.949, 3.913, 19.723], [1.946, 0.985, 19.722], [5.881, 9.813, 19.724], [5.877, 6.852, 19.714], [5.879, 3.913, 19.727], [5.883, 0.984, 19.725], [3.913, 5.37, 21.294], [3.913, 8.354, 21.266], [3.914, 11.292, 21.296], [3.913, 2.441, 21.297], [7.835, 5.372, 21.313], [7.835, 8.354, 21.295], [7.835, 11.284, 21.345], [7.835, 2.437, 21.334]]}, "structure_relaxed_in_r2scan": {"lattice_angstrom": [[7.841, 0.0, 0.0], [0.0, 11.762, 0.0], [1.957, 1.106, 38.705]], "species": ["Ag", "Ag", "In", "In", "In", "In", "Ag", "Ag", "Ag", "Ag", "Ag", "Ag", "Ag", "Ag", "Ag", "Ag", "In", "In", "Ag", "Ag", "Ag", "Ag", "In", "In", "In", "Ge", "Ge", "Ge", "Ge", "Ge", "Ge", "Si", "Si", "Si", "Si", "Si", "Si", "Ge", "Ge", "Ge", "Ge", "Ge", "Ge", "Si", "Si", "Si", "Si", "Si", "Si", "Ge", "Ge", "Ge", "Ge", "Ge", "Ge", "Si", "Si", "Si", "Si", "Si", "Si", "Ge", "Ge", "Ge", "Ge", "Ge", "Ge", "Si", "Si", "Si", "Si", "Si", "Si", "Ge", "Ge", "Ge", "Ge", "Ge", "Ge", "Si", "Si", "Si", "Si", "Si", "Si", "Ge", "Ge", "Ge", "Ge", "Ge", "Ge", "Si", "Si", "Si", "Si", "Si", "Si", "Ge", "Ge", "Ge", "Ge", "Ge", "Ge", "Si", "Si", "Si", "Si", "Si", "Si", "Ge", "Ge", "Ge", "Ge", "Ge", "Ge", "Si", "Si", "Si", "Si", "Si", "Si", "Ge", "Ge", "Ge", "Ge", "Ge", "Ge", "In", "Ag", "Ag", "In", "In", "In", "Ag", "Ag", "Ag", "Ag", "Ag", "Ag", "Ag", "Ag", "In", "In", "Ag", "Ag", "Ag", "Ag", "In", "In", "Ag", "Ag", "Ag", "Ag", "Ag", "Ag", "Ag", "Ag", "Ag", "In", "Ag", "In", "Ag", "In", "Ag", "In", "Ag", "Ag", "Ag", "Ag", "Ag", "Ag", "Ag", "Ag"], "cartesian_positions_angstrom": [[3.871, 5.742, -15.964], [0.045, 5.742, -15.964], [0.04, 2.758, -15.838], [3.874, 8.726, -15.885], [3.876, 2.758, -15.839], [0.042, 8.726, -15.883], [0.048, 11.63, -15.875], [3.868, 11.63, -15.876], [5.878, 7.251, -14.481], [5.878, 4.32, -14.452], [1.958, 7.193, -14.34], [1.957, 4.3, -14.284], [5.879, 1.197, -14.295], [5.878, 10.23, -14.292], [1.959, 10.273, -14.196], [1.958, 1.29, -14.116], [4.051, 5.794, -12.861], [7.704, 5.795, -12.86], [4.142, 2.831, -12.842], [7.613, 2.832, -12.84], [3.932, 8.702, -12.884], [7.826, 8.702, -12.884], [3.94, 11.503, -12.396], [7.817, 11.503, -12.398], [1.958, 3.812, -11.371], [0.012, 1.714, -10.477], [3.91, 1.716, -10.479], [3.942, 6.638, -10.347], [7.82, 6.639, -10.346], [3.925, 9.298, -10.327], [7.837, 9.299, -10.327], [1.96, 5.963, -9.1], [5.882, 1.957, -9.118], [5.881, 6.032, -9.034], [1.962, 1.816, -9.057], [1.96, 9.699, -9.003], [5.881, 9.744, -8.997], [5.881, 3.959, -7.743], [1.96, 3.893, -7.725], [5.881, 0.009, -7.682], [1.96, 11.674, -7.611], [1.96, 7.811, -7.536], [5.881, 7.866, -7.518], [3.935, -0.012, -6.249], [3.925, 3.928, -6.295], [3.918, 7.841, -6.187], [-0.015, -0.012, -6.249], [-0.004, 3.928, -6.295], [0.003, 7.841, -6.187], [3.921, 1.96, -4.852], [3.921, 5.881, -4.852], [3.921, 9.802, -4.852], [0.0, 1.96, -4.852], [0.0, 5.881, -4.852], [0.0, 9.802, -4.852], [5.881, 9.802, -3.465], [5.881, 1.96, -3.465], [5.881, 5.881, -3.465], [1.96, 9.802, -3.465], [1.96, 1.96, -3.465], [1.96, 5.881, -3.465], [5.881, 0.0, -2.079], [5.881, 3.921, -2.079], [5.881, 7.841, -2.079], [1.96, 0.0, -2.079], [1.96, 3.921, -2.079], [1.96, 7.841, -2.079], [0.0, 7.841, -0.693], [0.0, 0.0, -0.693], [0.0, 3.921, -0.693], [3.921, 7.841, -0.693], [3.921, 0.0, -0.693], [3.921, 3.921, -0.693], [0.0, 9.802, 0.693], [0.0, 1.96, 0.693], [0.0, 5.881, 0.693], [3.921, 9.802, 0.693], [3.921, 1.96, 0.693], [3.921, 5.881, 0.693], [1.96, 5.881, 2.079], [1.96, 9.802, 2.079], [1.96, 1.96, 2.079], [5.881, 5.881, 2.079], [5.881, 9.802, 2.079], [5.881, 1.96, 2.079], [1.96, 7.841, 3.465], [1.96, 0.0, 3.465], [1.96, 3.921, 3.465], [5.881, 7.841, 3.465], [5.881, 0.0, 3.465], [5.881, 3.921, 3.465], [3.921, 3.921, 4.852], [3.921, 7.841, 4.852], [3.921, 0.0, 4.852], [7.841, 3.921, 4.852], [7.841, 7.841, 4.852], [7.841, 0.0, 4.852], [3.92, 5.876, 6.255], [3.92, 9.802, 6.241], [3.92, 1.968, 6.253], [7.841, 5.876, 6.255], [7.841, 9.802, 6.241], [7.841, 1.968, 6.253], [1.959, 9.804, 7.631], [5.881, 9.805, 7.63], [5.88, 5.876, 7.657], [1.96, 5.876, 7.657], [1.959, 1.976, 7.653], [5.88, 1.976, 7.653], [5.881, 11.765, 9.017], [1.958, 11.765, 9.017], [5.881, 7.852, 9.025], [1.957, 7.851, 9.026], [1.959, 3.926, 9.087], [5.88, 3.926, 9.087], [3.92, 11.78, 10.407], [3.919, 7.844, 10.417], [-0.002, 11.779, 10.411], [7.839, 7.843, 10.424], [3.92, 3.93, 10.511], [-0.001, 3.93, 10.512], [3.918, 9.82, 11.812], [7.837, 9.819, 11.816], [3.918, 1.939, 11.851], [-0.004, 1.941, 11.852], [3.917, 5.922, 11.854], [-0.005, 5.919, 11.864], [1.963, 6.787, 13.45], [1.96, 9.788, 13.506], [5.874, 9.788, 13.507], [1.958, 1.041, 13.416], [5.875, 1.047, 13.421], [5.869, 6.78, 13.456], [0.0, 5.361, 14.968], [7.837, 11.281, 15.021], [3.911, 5.365, 15.0], [7.837, 8.309, 15.039], [-0.001, 2.446, 14.977], [3.916, 11.281, 15.029], [3.916, 8.313, 15.055], [3.912, 2.448, 14.996], [5.885, 3.917, 16.438], [1.947, 3.916, 16.448], [5.881, 6.829, 16.539], [1.95, 6.831, 16.543], [1.954, 0.978, 16.526], [5.877, 0.979, 16.522], [1.951, 9.786, 16.593], [5.88, 9.787, 16.592], [3.916, 8.308, 18.138], [3.916, 11.278, 18.114], [3.918, 2.456, 18.098], [3.918, 5.358, 18.127], [7.835, 8.309, 18.142], [7.835, 11.281, 18.116], [7.833, 2.458, 18.096], [7.833, 5.36, 18.13], [1.942, 9.808, 19.666], [1.95, 6.83, 19.671], [1.945, 3.894, 19.68], [1.943, 0.979, 19.659], [5.887, 9.808, 19.667], [5.88, 6.831, 19.674], [5.885, 3.894, 19.685], [5.888, 0.978, 19.662], [3.914, 5.348, 21.246], [3.913, 8.342, 21.193], [3.914, 11.271, 21.212], [3.914, 2.431, 21.228], [7.836, 5.356, 21.278], [7.836, 8.34, 21.234], [7.836, 11.274, 21.275], [7.836, 2.428, 21.288]]}}, {"contact_face": "(110)", "contact_strains_percent": [-0.7, -6.3], "area_angstrom2": 92.2, "formula": "Ag48Ge62In20Si54", "electron_barrier_eV": 0.81, "hole_barrier_eV": 0.22, "interface_energy_J_per_m2": 0.83, "k_mesh": [6, 2, 1], "largest_force_eV_per_angstrom": 0.05, "relaxation_settled": true, "thickest_mixed_layer_angstrom": 0.4, "contact_atoms": 68, "contact_atoms_over_3.6_angstrom_from_the_semiconductors": 47, "structure_from_the_learned_potential": {"lattice_angstrom": [[3.921, 3.921, 0.0], [-11.762, 11.762, 0.0], [-3.009, 5.672, 41.271]], "species": ["In", "In", "In", "Ag", "Ag", "Ag", "In", "Ag", "Ag", "Ag", "Ag", "Ag", "Ag", "Ag", "Ag", "Ag", "In", "In", "In", "In", "Ge", "Ge", "Ge", "Ge", "Ge", "Ge", "Ge", "Si", "Si", "Si", "Si", "Si", "Si", "Ge", "Ge", "Ge", "Ge", "Ge", "Ge", "Si", "Si", "Si", "Si", "Si", "Si", "Ge", "Ge", "Ge", "Ge", "Ge", "Ge", "Si", "Si", "Si", "Si", "Si", "Si", "Ge", "Ge", "Ge", "Ge", "Ge", "Ge", "Si", "Si", "Si", "Si", "Si", "Si", "Ge", "Ge", "Ge", "Ge", "Ge", "Ge", "Si", "Si", "Si", "Si", "Si", "Si", "Ge", "Ge", "Ge", "Ge", "Ge", "Ge", "Si", "Si", "Si", "Si", "Si", "Si", "Ge", "Ge", "Ge", "Ge", "Ge", "Ge", "Si", "Si", "Si", "Si", "Si", "Si", "Ge", "Ge", "Ge", "Ge", "Ge", "Ge", "Si", "Si", "Si", "Si", "Si", "Si", "Ge", "Ge", "Ge", "Ge", "Ge", "Ge", "Si", "Si", "Si", "Si", "Si", "Si", "Ge", "Ge", "Ge", "Ge", "Ge", "Ge", "Ag", "Ge", "In", "In", "Ag", "In", "Ag", "In", "Ag", "Ag", "Ag", "Ag", "Ag", "Ag", "Ag", "Ag", "Ag", "Ag", "Ag", "In", "Ag", "In", "Ag", "In", "In", "Ag", "Ag", "Ag", "Ag", "Ag", "Ag", "Ag", "Ag", "Ag", "In", "Ag", "In", "Ag", "In", "Ag", "In", "Ag", "Ag", "Ag", "Ag", "Ag", "Ag", "Ag", "Ag"], "cartesian_positions_angstrom": [[0.565, 0.772, -18.154], [-2.149, 3.89, -18.202], [-5.304, 6.515, -18.127], [-6.365, 11.315, -17.97], [2.44, 2.808, -17.944], [-0.225, 5.886, -17.818], [-8.01, 9.015, -17.585], [-2.571, 7.639, -17.392], [-4.181, 9.973, -16.942], [-8.883, 11.615, -16.72], [-7.118, 13.749, -16.508], [-3.993, 4.751, -16.312], [0.0, 3.364, -16.46], [3.275, 4.535, -15.695], [-4.685, 7.546, -15.578], [-1.468, 5.904, -15.314], [1.409, 6.513, -15.033], [-9.735, 13.77, -14.97], [-6.474, 9.796, -14.988], [-2.43, 9.234, -14.792], [-9.337, 9.822, -14.599], [1.972, 4.207, -13.325], [-5.875, 11.734, -13.27], [-5.933, 7.606, -13.242], [-9.741, 11.794, -13.191], [-2.002, 4.497, -13.096], [-1.98, 7.238, -13.019], [-0.005, 0.08, -11.887], [0.036, 4.033, -11.88], [-3.947, 11.686, -11.852], [-7.791, 11.84, -11.82], [-4.006, 7.695, -11.786], [-0.02, 7.862, -11.74], [0.032, 2.033, -10.483], [-7.829, 9.799, -10.485], [-7.832, 13.802, -10.444], [-3.944, 9.73, -10.442], [0.078, 5.899, -10.369], [-4.014, 5.843, -10.296], [-9.783, 9.83, -9.067], [1.973, 1.998, -9.054], [-5.902, 9.782, -9.05], [-1.952, 5.876, -9.027], [-1.891, 1.984, -9.012], [-2.042, 9.773, -8.962], [-5.886, 11.77, -7.673], [-9.786, 11.784, -7.659], [1.99, 3.933, -7.634], [-1.938, 3.931, -7.619], [-5.917, 7.843, -7.621], [-1.98, 7.814, -7.601], [-7.87, 7.845, -6.242], [-7.834, 11.766, -6.255], [0.004, 7.84, -6.241], [-3.947, 7.834, -6.234], [0.022, 0.0, -6.246], [0.022, 3.927, -6.24], [-7.841, 9.802, -4.852], [-7.841, 13.722, -4.852], [-3.921, 5.881, -4.852], [-3.921, 9.802, -4.852], [0.0, 1.96, -4.852], [0.0, 5.881, -4.852], [-5.881, 5.881, -3.465], [-5.881, 9.802, -3.465], [1.96, 5.881, -3.465], [-1.96, 5.881, -3.465], [-9.802, 9.802, -3.465], [1.96, 1.96, -3.465], [-5.881, 7.841, -2.079], [-5.881, 11.762, -2.079], [-1.96, 3.921, -2.079], [-1.96, 7.841, -2.079], [-9.802, 11.762, -2.079], [1.96, 3.921, -2.079], [0.0, 7.841, -0.693], [-3.921, 7.841, -0.693], [0.0, 0.0, -0.693], [0.0, 3.921, -0.693], [-3.921, 11.762, -0.693], [-7.841, 11.762, -0.693], [-3.921, 5.881, 0.693], [-3.921, 9.802, 0.693], [0.0, 1.96, 0.693], [0.0, 5.881, 0.693], [-7.841, 9.802, 0.693], [-7.841, 13.722, 0.693], [1.96, 5.881, 2.079], [-1.96, 5.881, 2.079], [-9.802, 9.802, 2.079], [1.96, 1.96, 2.079], [-5.881, 5.881, 2.079], [-5.881, 9.802, 2.079], [-1.96, 3.921, 3.465], [-1.96, 7.841, 3.465], [-9.802, 11.762, 3.465], [1.96, 3.921, 3.465], [-5.881, 7.841, 3.465], [-5.881, 11.762, 3.465], [0.0, 0.0, 4.852], [0.0, 3.921, 4.852], [-3.921, 11.762, 4.852], [-7.841, 11.762, 4.852], [0.0, 7.841, 4.852], [-3.921, 7.841, 4.852], [-0.002, 1.956, 6.252], [-0.006, 5.874, 6.236], [-7.832, 9.807, 6.245], [-7.835, 13.721, 6.258], [-3.948, 5.872, 6.236], [-3.898, 9.81, 6.234], [-1.985, 5.837, 7.596], [-5.85, 9.849, 7.611], [1.947, 5.87, 7.637], [-9.784, 9.801, 7.653], [-9.804, 13.707, 7.656], [-1.968, 9.807, 7.669], [-2.002, 7.766, 8.984], [-5.84, 7.921, 9.004], [1.924, 3.915, 9.038], [-2.004, 3.908, 9.029], [-5.816, 11.767, 9.055], [-9.779, 11.747, 9.067], [-0.079, 7.805, 10.389], [-7.864, 15.659, 10.423], [-0.057, 3.943, 10.435], [-7.742, 7.891, 10.464], [-7.772, 11.723, 10.47], [-3.922, 7.797, 10.46], [-3.267, 9.789, 11.694], [-4.542, 5.806, 11.743], [-0.027, 1.96, 11.772], [-7.771, 13.719, 11.84], [-0.214, 5.894, 11.844], [-7.588, 9.824, 12.011], [-5.787, 11.951, 12.687], [-9.778, 13.384, 13.157], [-2.018, 2.058, 13.534], [-2.279, 6.285, 13.6], [-5.38, 9.293, 13.565], [-9.872, 10.66, 13.766], [-4.252, 4.411, 14.022], [-7.193, 7.207, 14.119], [0.464, 3.598, 14.186], [-8.75, 14.842, 15.302], [-2.726, 8.69, 15.466], [-4.739, 6.846, 15.446], [-5.711, 11.891, 15.51], [-7.64, 9.895, 15.409], [-1.919, 4.021, 15.604], [-10.749, 12.87, 15.592], [0.05, 5.994, 15.69], [-10.198, 10.41, 16.835], [-1.375, 1.54, 17.06], [-5.199, 9.349, 16.893], [-4.303, 4.477, 17.148], [-8.2, 12.347, 16.913], [-7.162, 7.38, 17.054], [-2.341, 6.408, 17.181], [0.564, 3.526, 17.138], [-1.831, 3.973, 18.735], [0.141, 5.941, 18.718], [-4.771, 6.931, 18.62], [-2.812, 8.888, 18.624], [-7.732, 9.881, 18.467], [-5.767, 11.843, 18.46], [-10.655, 12.798, 18.561], [-8.701, 14.765, 18.514], [-2.32, 6.445, 20.194], [-4.271, 4.499, 20.258], [-5.296, 9.403, 20.009], [-7.253, 7.437, 20.092], [-8.23, 12.306, 20.047], [-10.175, 10.345, 20.047], [0.65, 3.461, 20.21], [-1.321, 1.49, 20.22], [0.125, 5.941, 21.72], [-1.737, 3.898, 21.862], [-2.834, 8.942, 21.652], [-4.861, 7.025, 21.689], [-5.818, 11.847, 21.492], [-7.726, 9.831, 21.624], [-8.645, 14.66, 21.733], [-10.66, 12.734, 21.639]]}, "structure_relaxed_in_r2scan": {"lattice_angstrom": [[3.921, 3.921, 0.0], [-11.762, 11.762, 0.0], [-3.055, 5.72, 41.357]], "species": ["In", "In", "In", "Ag", "Ag", "Ag", "In", "Ag", "Ag", "Ag", "Ag", "Ag", "Ag", "Ag", "Ag", "Ag", "In", "In", "In", "In", "Ge", "Ge", "Ge", "Ge", "Ge", "Ge", "Ge", "Si", "Si", "Si", "Si", "Si", "Si", "Ge", "Ge", "Ge", "Ge", "Ge", "Ge", "Si", "Si", "Si", "Si", "Si", "Si", "Ge", "Ge", "Ge", "Ge", "Ge", "Ge", "Si", "Si", "Si", "Si", "Si", "Si", "Ge", "Ge", "Ge", "Ge", "Ge", "Ge", "Si", "Si", "Si", "Si", "Si", "Si", "Ge", "Ge", "Ge", "Ge", "Ge", "Ge", "Si", "Si", "Si", "Si", "Si", "Si", "Ge", "Ge", "Ge", "Ge", "Ge", "Ge", "Si", "Si", "Si", "Si", "Si", "Si", "Ge", "Ge", "Ge", "Ge", "Ge", "Ge", "Si", "Si", "Si", "Si", "Si", "Si", "Ge", "Ge", "Ge", "Ge", "Ge", "Ge", "Si", "Si", "Si", "Si", "Si", "Si", "Ge", "Ge", "Ge", "Ge", "Ge", "Ge", "Si", "Si", "Si", "Si", "Si", "Si", "Ge", "Ge", "Ge", "Ge", "Ge", "Ge", "Ag", "Ge", "In", "In", "Ag", "In", "Ag", "In", "Ag", "Ag", "Ag", "Ag", "Ag", "Ag", "Ag", "Ag", "Ag", "Ag", "Ag", "In", "Ag", "In", "Ag", "In", "In", "Ag", "Ag", "Ag", "Ag", "Ag", "Ag", "Ag", "Ag", "Ag", "In", "Ag", "In", "Ag", "In", "Ag", "In", "Ag", "Ag", "Ag", "Ag", "Ag", "Ag", "Ag", "Ag"], "cartesian_positions_angstrom": [[0.537, 0.775, -18.118], [-2.119, 3.919, -18.164], [-5.224, 6.466, -18.129], [-6.324, 11.286, -17.999], [2.439, 2.79, -17.937], [-0.146, 5.871, -17.774], [-7.995, 8.999, -17.536], [-2.556, 7.599, -17.417], [-4.187, 9.904, -16.974], [-8.852, 11.653, -16.765], [-7.075, 13.769, -16.562], [-4.022, 4.68, -16.255], [0.003, 3.337, -16.414], [3.282, 4.541, -15.633], [-4.673, 7.492, -15.557], [-1.436, 5.868, -15.307], [1.414, 6.519, -14.944], [-9.693, 13.775, -14.954], [-6.505, 9.792, -14.913], [-2.489, 9.227, -14.765], [-9.37, 9.834, -14.59], [1.943, 4.184, -13.285], [-5.88, 11.753, -13.248], [-5.93, 7.599, -13.224], [-9.751, 11.795, -13.177], [-2.021, 4.535, -13.043], [-1.985, 7.224, -12.995], [-0.013, 0.089, -11.861], [0.009, 4.03, -11.844], [-3.958, 11.684, -11.843], [-7.799, 11.843, -11.809], [-4.007, 7.705, -11.76], [-0.034, 7.872, -11.722], [0.016, 2.033, -10.456], [-7.832, 9.798, -10.484], [-7.833, 13.803, -10.432], [-3.942, 9.738, -10.428], [0.071, 5.907, -10.357], [-4.025, 5.85, -10.277], [-9.784, 9.828, -9.062], [1.972, 2.0, -9.046], [-5.906, 9.784, -9.045], [-1.96, 5.88, -9.02], [-1.902, 1.985, -8.994], [-2.047, 9.777, -8.945], [-5.889, 11.771, -7.67], [-9.787, 11.782, -7.658], [1.984, 3.933, -7.625], [-1.945, 3.937, -7.612], [-5.92, 7.849, -7.615], [-1.984, 7.814, -7.595], [-7.871, 7.846, -6.239], [-7.837, 11.768, -6.255], [0.0, 7.84, -6.238], [-3.948, 7.833, -6.231], [0.021, -0.001, -6.245], [0.016, 3.928, -6.236], [-7.841, 9.802, -4.852], [-7.841, 13.722, -4.852], [-3.921, 5.881, -4.852], [-3.921, 9.802, -4.852], [0.0, 1.96, -4.852], [0.0, 5.881, -4.852], [-5.881, 5.881, -3.465], [-5.881, 9.802, -3.465], [1.96, 5.881, -3.465], [-1.96, 5.881, -3.465], [-9.802, 9.802, -3.465], [1.96, 1.96, -3.465], [-5.881, 7.841, -2.079], [-5.881, 11.762, -2.079], [-1.96, 3.921, -2.079], [-1.96, 7.841, -2.079], [-9.802, 11.762, -2.079], [1.96, 3.921, -2.079], [0.0, 7.841, -0.693], [-3.921, 7.841, -0.693], [0.0, 0.0, -0.693], [0.0, 3.921, -0.693], [-3.921, 11.762, -0.693], [-7.841, 11.762, -0.693], [-3.921, 5.881, 0.693], [-3.921, 9.802, 0.693], [0.0, 1.96, 0.693], [0.0, 5.881, 0.693], [-7.841, 9.802, 0.693], [-7.841, 13.722, 0.693], [1.96, 5.881, 2.079], [-1.96, 5.881, 2.079], [-9.802, 9.802, 2.079], [1.96, 1.96, 2.079], [-5.881, 5.881, 2.079], [-5.881, 9.802, 2.079], [-1.96, 3.921, 3.465], [-1.96, 7.841, 3.465], [-9.802, 11.762, 3.465], [1.96, 3.921, 3.465], [-5.881, 7.841, 3.465], [-5.881, 11.762, 3.465], [0.0, 0.0, 4.852], [0.0, 3.921, 4.852], [-3.921, 11.762, 4.852], [-7.841, 11.762, 4.852], [0.0, 7.841, 4.852], [-3.921, 7.841, 4.852], [-0.0, 1.954, 6.245], [-0.003, 5.875, 6.227], [-7.829, 9.81, 6.242], [-7.834, 13.723, 6.254], [-3.949, 5.873, 6.231], [-3.892, 9.812, 6.229], [-1.982, 5.841, 7.575], [-5.842, 9.848, 7.596], [1.948, 5.866, 7.62], [-9.782, 9.813, 7.642], [-9.802, 13.711, 7.645], [-1.964, 9.807, 7.662], [-1.994, 7.765, 8.968], [-5.823, 7.922, 8.989], [1.926, 3.916, 9.02], [-1.994, 3.91, 8.991], [-5.815, 11.776, 9.027], [-9.78, 11.757, 9.058], [-0.053, 7.812, 10.343], [-7.871, 15.66, 10.404], [-0.058, 3.93, 10.395], [-7.739, 7.892, 10.416], [-7.763, 11.737, 10.434], [-3.904, 7.792, 10.452], [-3.234, 9.802, 11.646], [-4.557, 5.796, 11.699], [-0.023, 1.962, 11.751], [-7.756, 13.729, 11.825], [-0.227, 5.896, 11.784], [-7.607, 9.819, 11.957], [-5.866, 11.893, 12.692], [-9.77, 13.401, 13.124], [-2.034, 2.076, 13.494], [-2.272, 6.326, 13.563], [-5.412, 9.289, 13.63], [-9.778, 10.667, 13.678], [-4.251, 4.452, 14.02], [-7.199, 7.19, 14.048], [0.49, 3.61, 14.188], [-8.739, 14.835, 15.301], [-2.743, 8.702, 15.456], [-4.752, 6.862, 15.433], [-5.713, 11.837, 15.489], [-7.67, 9.853, 15.481], [-1.902, 4.012, 15.59], [-10.731, 12.872, 15.57], [0.064, 6.0, 15.689], [-10.2, 10.39, 16.756], [-1.362, 1.517, 17.033], [-5.216, 9.35, 16.905], [-4.314, 4.485, 17.129], [-8.185, 12.329, 16.892], [-7.164, 7.366, 17.039], [-2.33, 6.394, 17.161], [0.552, 3.524, 17.133], [-1.841, 3.969, 18.767], [0.141, 5.932, 18.767], [-4.768, 6.933, 18.639], [-2.805, 8.881, 18.649], [-7.753, 9.887, 18.515], [-5.78, 11.853, 18.473], [-10.646, 12.771, 18.536], [-8.709, 14.765, 18.503], [-2.34, 6.452, 20.276], [-4.29, 4.512, 20.29], [-5.295, 9.412, 20.029], [-7.258, 7.44, 20.129], [-8.254, 12.317, 20.079], [-10.202, 10.347, 20.063], [0.654, 3.431, 20.256], [-1.312, 1.465, 20.284], [0.111, 5.946, 21.77], [-1.757, 3.913, 21.89], [-2.86, 8.964, 21.714], [-4.898, 7.066, 21.738], [-5.819, 11.849, 21.515], [-7.721, 9.834, 21.666], [-8.656, 14.658, 21.8], [-10.645, 12.712, 21.716]]}}, {"contact_face": "(100)", "contact_strains_percent": [-6.3, -6.3], "area_angstrom2": 61.5, "formula": "Ag36Ge39In17Si36", "electron_barrier_eV": 0.86, "hole_barrier_eV": 0.17, "interface_energy_J_per_m2": 0.63, "k_mesh": [4, 4, 1], "largest_force_eV_per_angstrom": 0.049, "relaxation_settled": true, "thickest_mixed_layer_angstrom": 0.0, "contact_atoms": 53, "contact_atoms_over_3.6_angstrom_from_the_semiconductors": 40, "structure_from_the_learned_potential": {"lattice_angstrom": [[7.841, 0.0, 0.0], [0.0, 7.841, 0.0], [-3.898, -1.971, 43.057]], "species": ["Ag", "Ag", "Ag", "Ag", "Ag", "Ag", "Ag", "Ag", "Ag", "In", "In", "In", "In", "In", "Ge", "Ge", "Ge", "Ge", "Si", "Si", "Si", "Si", "Ge", "Ge", "Ge", "Ge", "Si", "Si", "Si", "Si", "Ge", "Ge", "Ge", "Ge", "Si", "Si", "Si", "Si", "Ge", "Ge", "Ge", "Ge", "Si", "Si", "Si", "Si", "Ge", "Ge", "Ge", "Ge", "Si", "Si", "Si", "Si", "Ge", "Ge", "Ge", "Ge", "Si", "Si", "Si", "Si", "Ge", "Ge", "Ge", "Ge", "Si", "Si", "Si", "Si", "Ge", "Ge", "Ge", "Ge", "Si", "Si", "Si", "Si", "Ge", "Ge", "Ge", "Ge", "Si", "Si", "Si", "Si", "Ge", "In", "Ge", "Ge", "In", "In", "In", "Ag", "Ag", "Ag", "Ag", "Ag", "Ag", "Ag", "Ag", "Ag", "Ag", "Ag", "Ag", "In", "Ag", "In", "Ag", "In", "Ag", "In", "Ag", "Ag", "Ag", "Ag", "Ag", "Ag", "Ag", "Ag", "Ag", "In", "Ag", "In", "Ag", "In", "Ag", "In"], "cartesian_positions_angstrom": [[5.831, 5.882, -17.993], [5.787, 1.96, -17.94], [1.922, 1.96, -17.922], [7.777, 0.004, -17.906], [7.776, 3.917, -17.906], [1.882, 5.88, -17.825], [3.866, 3.971, -17.789], [3.866, 7.789, -17.786], [7.665, 1.962, -15.813], [1.797, 4.029, -15.659], [1.795, 7.726, -15.662], [4.004, 1.958, -15.621], [6.005, 7.402, -15.597], [6.0, 4.367, -15.6], [5.898, 0.664, -13.14], [5.9, 3.28, -13.14], [1.947, 4.616, -13.086], [1.948, 7.172, -13.085], [3.924, 7.849, -11.851], [3.923, 3.93, -11.852], [7.84, 7.844, -11.817], [7.841, 3.935, -11.814], [3.835, 1.968, -10.431], [4.019, 5.889, -10.424], [0.092, 1.967, -10.409], [7.744, 5.889, -10.395], [5.878, 1.967, -9.095], [1.967, 5.885, -9.096], [1.969, 1.967, -8.957], [5.872, 5.886, -8.942], [1.963, 7.815, -7.635], [1.963, 3.955, -7.633], [5.88, 0.038, -7.631], [5.88, 3.892, -7.629], [3.92, 3.921, -6.24], [3.92, 0.003, -6.241], [0.001, 3.921, -6.243], [0.001, 0.003, -6.243], [3.921, 5.881, -4.852], [3.921, 1.96, -4.852], [0.0, 5.881, -4.852], [0.0, 1.96, -4.852], [5.881, 1.96, -3.465], [5.881, 5.881, -3.465], [1.96, 1.96, -3.465], [1.96, 5.881, -3.465], [5.881, 3.921, -2.079], [5.881, 0.0, -2.079], [1.96, 3.921, -2.079], [1.96, 0.0, -2.079], [0.0, 0.0, -0.693], [0.0, 3.921, -0.693], [3.921, 0.0, -0.693], [3.921, 3.921, -0.693], [0.0, 1.96, 0.693], [0.0, 5.881, 0.693], [3.921, 1.96, 0.693], [3.921, 5.881, 0.693], [1.96, 5.881, 2.079], [1.96, 1.96, 2.079], [5.881, 5.881, 2.079], [5.881, 1.96, 2.079], [1.96, 0.0, 3.465], [1.96, 3.921, 3.465], [5.881, 0.0, 3.465], [5.881, 3.921, 3.465], [3.921, 3.921, 4.852], [3.921, 0.0, 4.852], [7.841, 3.921, 4.852], [7.841, 0.0, 4.852], [3.94, 5.88, 6.222], [3.921, 1.959, 6.256], [7.828, 5.88, 6.238], [7.837, 1.959, 6.25], [1.975, 5.878, 7.573], [1.952, 1.956, 7.65], [5.871, 5.876, 7.65], [5.883, 1.955, 7.662], [1.974, 3.961, 8.992], [1.973, 7.791, 8.994], [5.864, 3.919, 9.063], [5.863, 7.83, 9.063], [0.024, 4.013, 10.396], [0.022, 7.735, 10.399], [3.887, 3.916, 10.463], [3.886, 7.824, 10.464], [3.62, 1.948, 11.802], [0.483, 1.955, 11.842], [3.868, 5.868, 11.85], [0.014, 5.873, 11.88], [5.744, 5.877, 13.742], [5.465, 1.951, 13.784], [2.029, 5.87, 13.794], [7.763, 0.129, 13.94], [7.757, 3.779, 13.942], [2.215, 1.962, 13.971], [5.793, 3.909, 15.982], [5.808, 7.84, 15.985], [1.942, 7.809, 16.011], [1.955, 3.94, 16.014], [7.781, 5.868, 16.062], [3.888, 5.883, 16.078], [7.838, 1.96, 16.135], [3.876, 1.946, 16.203], [3.882, 3.919, 18.358], [1.914, 1.951, 18.358], [3.883, 7.823, 18.359], [1.918, 5.871, 18.337], [7.799, 3.92, 18.344], [5.853, 1.951, 18.344], [7.798, 7.822, 18.342], [5.842, 5.872, 18.333], [1.924, 3.912, 20.624], [3.884, 1.946, 20.622], [1.918, 7.83, 20.618], [3.884, 5.874, 20.62], [5.842, 3.91, 20.624], [7.801, 1.952, 20.624], [5.848, 7.831, 20.628], [7.801, 5.868, 20.627], [3.892, 3.91, 22.894], [1.917, 1.947, 22.882], [3.887, 7.831, 22.892], [1.918, 5.873, 22.883], [7.795, 3.91, 22.914], [5.85, 1.956, 22.909], [7.798, 7.83, 22.913], [5.85, 5.864, 22.91]]}, "structure_relaxed_in_r2scan": {"lattice_angstrom": [[7.841, 0.0, 0.0], [0.0, 7.841, 0.0], [-3.881, -1.979, 43.137]], "species": ["Ag", "Ag", "Ag", "Ag", "Ag", "Ag", "Ag", "Ag", "Ag", "In", "In", "In", "In", "In", "Ge", "Ge", "Ge", "Ge", "Si", "Si", "Si", "Si", "Ge", "Ge", "Ge", "Ge", "Si", "Si", "Si", "Si", "Ge", "Ge", "Ge", "Ge", "Si", "Si", "Si", "Si", "Ge", "Ge", "Ge", "Ge", "Si", "Si", "Si", "Si", "Ge", "Ge", "Ge", "Ge", "Si", "Si", "Si", "Si", "Ge", "Ge", "Ge", "Ge", "Si", "Si", "Si", "Si", "Ge", "Ge", "Ge", "Ge", "Si", "Si", "Si", "Si", "Ge", "Ge", "Ge", "Ge", "Si", "Si", "Si", "Si", "Ge", "Ge", "Ge", "Ge", "Si", "Si", "Si", "Si", "Ge", "In", "Ge", "Ge", "In", "In", "In", "Ag", "Ag", "Ag", "Ag", "Ag", "Ag", "Ag", "Ag", "Ag", "Ag", "Ag", "Ag", "In", "Ag", "In", "Ag", "In", "Ag", "In", "Ag", "Ag", "Ag", "Ag", "Ag", "Ag", "Ag", "Ag", "Ag", "In", "Ag", "In", "Ag", "In", "Ag", "In"], "cartesian_positions_angstrom": [[5.834, 5.885, -17.996], [5.77, 1.967, -17.918], [1.933, 1.964, -17.926], [7.771, 0.016, -17.932], [7.771, 3.913, -17.949], [1.885, 5.887, -17.924], [3.872, 3.976, -17.766], [3.873, 7.796, -17.78], [7.74, 1.967, -15.827], [1.781, 4.167, -15.688], [1.795, 7.604, -15.685], [3.893, 1.969, -15.566], [5.981, 7.448, -15.628], [5.988, 4.317, -15.629], [5.904, 0.647, -13.133], [5.904, 3.271, -13.134], [1.95, 4.608, -13.068], [1.952, 7.168, -13.067], [3.932, 7.847, -11.841], [3.931, 3.92, -11.844], [7.844, 7.844, -11.806], [7.846, 3.924, -11.807], [3.837, 1.964, -10.432], [4.022, 5.882, -10.432], [0.093, 1.963, -10.41], [7.744, 5.884, -10.406], [5.881, 1.962, -9.099], [1.968, 5.883, -9.107], [1.97, 1.963, -8.953], [5.876, 5.883, -8.943], [1.966, 7.808, -7.638], [1.966, 3.958, -7.638], [5.879, 0.037, -7.632], [5.879, 3.888, -7.633], [3.921, 3.92, -6.241], [3.921, 0.001, -6.242], [0.002, 3.92, -6.247], [0.002, 0.001, -6.247], [3.921, 5.881, -4.852], [3.921, 1.96, -4.852], [0.0, 5.881, -4.852], [0.0, 1.96, -4.852], [5.881, 1.96, -3.465], [5.881, 5.881, -3.465], [1.96, 1.96, -3.465], [1.96, 5.881, -3.465], [5.881, 3.921, -2.079], [5.881, 0.0, -2.079], [1.96, 3.921, -2.079], [1.96, 0.0, -2.079], [0.0, 0.0, -0.693], [0.0, 3.921, -0.693], [3.921, 0.0, -0.693], [3.921, 3.921, -0.693], [0.0, 1.96, 0.693], [0.0, 5.881, 0.693], [3.921, 1.96, 0.693], [3.921, 5.881, 0.693], [1.96, 5.881, 2.079], [1.96, 1.96, 2.079], [5.881, 5.881, 2.079], [5.881, 1.96, 2.079], [1.96, 0.0, 3.465], [1.96, 3.921, 3.465], [5.881, 0.0, 3.465], [5.881, 3.921, 3.465], [3.921, 3.921, 4.852], [3.921, 0.0, 4.852], [7.841, 3.921, 4.852], [7.841, 0.0, 4.852], [3.94, 5.881, 6.222], [3.917, 1.96, 6.26], [7.827, 5.881, 6.243], [7.834, 1.96, 6.254], [1.978, 5.88, 7.575], [1.949, 1.959, 7.651], [5.869, 5.88, 7.652], [5.878, 1.958, 7.665], [1.969, 3.963, 8.995], [1.965, 7.796, 8.996], [5.859, 3.927, 9.063], [5.851, 7.832, 9.065], [0.019, 4.008, 10.404], [0.011, 7.753, 10.405], [3.885, 3.925, 10.459], [3.875, 7.829, 10.463], [3.666, 1.962, 11.813], [0.451, 1.96, 11.826], [3.836, 5.872, 11.846], [0.019, 5.88, 11.867], [5.712, 5.903, 13.752], [5.484, 1.917, 13.775], [2.026, 5.941, 13.812], [7.754, 0.14, 13.927], [7.748, 3.781, 13.921], [2.198, 1.922, 13.944], [5.763, 3.917, 15.943], [5.822, 7.83, 15.968], [1.921, 7.823, 16.016], [1.98, 3.934, 15.98], [7.794, 5.84, 16.034], [3.877, 5.901, 16.053], [7.835, 1.988, 16.113], [3.882, 1.932, 16.167], [3.891, 3.914, 18.356], [1.907, 1.954, 18.333], [3.886, 7.834, 18.37], [1.936, 5.87, 18.328], [7.797, 3.942, 18.364], [5.879, 1.944, 18.324], [7.804, 7.803, 18.339], [5.835, 5.885, 18.318], [1.93, 3.914, 20.61], [3.888, 1.955, 20.623], [1.929, 7.827, 20.62], [3.889, 5.869, 20.639], [5.851, 3.914, 20.606], [7.81, 1.945, 20.647], [5.847, 7.833, 20.649], [7.808, 5.879, 20.67], [3.902, 3.91, 22.89], [1.923, 1.948, 22.89], [3.893, 7.83, 22.931], [1.923, 5.871, 22.909], [7.808, 3.905, 22.958], [5.857, 1.949, 22.918], [7.814, 7.834, 23.007], [5.859, 5.87, 22.916]]}}], "notes_on_the_results": {"notes": ["the search could add or remove atoms at the chemical potentials given, as if from a reservoir, and the interface energy includes what that gained; had the two crystals been their only source, with pure elements left over, the same cells would give 0.78 J/m², or less if those elements reacted in turn"]}, "run_times": ["structure search with the learned potential PET-MAD, 5 runs (128 to 184 atoms): 501 to 784 s each on 16 vCPUs (AMD EPYC, Intel Xeon).", "r²SCAN relaxation in our DFT code, 4 runs (128 to 184 atoms): 117 to 274 s each on 16 vCPUs (AMD EPYC, Intel Xeon).", "r²SCAN single point in our DFT code (141 atoms): 2,206 s on 16 vCPUs (Intel Xeon).", "r²SCAN single point in our DFT code, 2 runs (128 to 173 atoms): 192 to 248 s each on 16 vCPUs (AMD EPYC, Intel Xeon).", "r²SCAN single point in our DFT code (184 atoms): 156 s on 60 vCPUs (AMD EPYC)."]}